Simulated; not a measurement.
{"formula": "HfN", "space_group": "Fm-3m", "property": "dilute substitutional solute", "of": {"solute": "Sb"}, "method": {"name": "r²SCAN supercell, relaxed in a fixed cell and corrected for its strain", "program": "dft", "known_error": "In pure non-magnetic metals, plain r²SCAN missed 22 measured heats of solution by 0.13 eV on average and up to 0.5, 32 changes of volume by 0.6 Å³ and up to 3.8, with transition metals' the worst, and 18 bindings with a vacancy by 0.07 eV and up to 0.2, and all three heats at saturation were 0.3 to 0.7 eV too high; no compound was checked."}, "notes": ["One atom of Sb took the place of one of Hf or N in a supercell of 54 atoms that repeats every 9.6 Å, and the atoms were relaxed in the fixed cell. Each of two unlike sites was calculated.", "No site between the atoms was calculated. Each relaxation kept its starting symmetry, so a lower form with less would have been missed. Zero-point motion and the entropy of vibrations are left out.", "The values leave out spin–orbit coupling.", "The remaining notes are on the crystal's structure and ground state.", "A real form can lie above another if it is made at high pressure or temperature. DFT can also misrank two forms, as r²SCAN puts rutile above anatase, and hcp Co above bcc."], "caution": "The crystal's structure or ground state is in some doubt; see the notes after the results.", "structure": {"cell": {"a": 4.525}, "sites": [["Hf", "4a", 0, 0, 0], ["N", "4b", 0.5, 0.5, 0.5]], "relaxed_in": "r²SCAN", "starting_structure": "a measured one from the Crystallography Open Database"}, "values": {"replaces": "Hf", "heat_of_solution_from_its_element_eV": 6.44, "chemical_potential_of_the_replaced_atom_for_that_heat_from_its_element_eV": -1.16, "heat_of_solution_at_saturation_eV": 6.57, "change_of_volume_Å3_per_solute_atom": 6.4}, "ground_state": {"method": "r²SCAN", "program": "dft", "energy_above_hull_meV_per_atom": 39, "magnetic_order": "none"}, "notes_on_the_results": {"notes": ["Its heat of solution on Hf is 6.44 eV, counted from rhombohedral Sb (space group R-3m). That is for the growth of the host that favours the solute most, with a chemical potential, counted from the element at 0 K, of −1.16 eV for Hf, in equilibrium with solid Hf₁₁N₁₂ from OQMD. It would be 6.93 eV on N, in the growth that favours each. So those differences aren't site preferences. In a growth in which the host is poorest in Hf, the Sb prefers the site of Hf to that of N by 1.13 eV. In a growth in which the host is poorest in N, the Sb prefers the site of N to that of Hf by 0.14 eV. At saturation the heat on Hf is 6.57 eV, with chemical potentials, counted from the elements at 0 K, of −0.13 eV for Sb and −1.16 eV for Hf, in equilibrium with solid Hf₁₁N₁₂ from OQMD and solid Hf₅Sb₉ from the Materials Project. That heat depends on how stable solid Hf₁₁N₁₂ really is, for which only a predicted structure was used. The higher that is, the less dissolves.", "Relaxing moves the nearest atoms: 6 N by 0.05 Å outwards on average. By the cell's stress and the host's bulk modulus, each atom of Sb would swell the crystal by 6.4 Å³, or 55% of a mean atom's volume. For the fixed cell's strain, 0.04 eV has been taken off its energy there. No moment was put on the solute.", "The remaining notes are on the crystal's structure and ground state.", "The crystal lies 39 meV per atom above another structure of this formula, one from OQMD in space group P6_3/mmc."]}, "run_times": {"this_property": ["Choice of a supercell: 3 s on 16 vCPUs (AMD EPYC).", "r²SCAN single point, 3 runs (2 atoms, 18×18×18 k-mesh): 5 to 7 s each on 4 vCPUs (AMD EPYC), summing to 17 s.", "r²SCAN single point, 2 runs (54 atoms, 6×6×6 k-mesh): 26 to 31 s each on 16 vCPUs (AMD EPYC).", "r²SCAN relaxation in a fixed cell, 4 runs (54 atoms, 3×3×3 k-mesh): from 16 s (4 steps) to 22 s (6 steps) on 16 vCPUs (AMD EPYC), summing to 77 s.", "Together these used 38 vCPU-minutes.", "Its runs, timed or not, include those on the perfect crystal, but not any shared ones behind its elements' energies and its competing phases."]}}